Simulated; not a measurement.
{"material": "HfOsGe", "structure_type": "space group P-62m", "space_group": "P-62m (189)", "method": "Plane-wave PAW DFT, on a perfect, fully ordered crystal. r²SCAN, PBEsol and RPBE each relaxed it at 0 K within its space group, and searched its primitive cell for a lower electronic or magnetic state. Each keeps its own lattice. The main method is r²SCAN, whose lattice and moments any further method takes, with no such search. Spin–orbit coupling is left out unless it's named. The linearised Boltzmann equation was solved with harmonic phonons and their couplings from density-functional perturbation theory. It leaves out thermal expansion, anharmonicity, defects, and scattering by other electrons or by spins. A mean resistivity is that of the mean conductivity. A mean free path is the Fermi surface's ρλ over the resistivity, unless it's weighted by the current.", "lab_check": "This method missed its lab check. At room temperature the main method differed from the measured phonon-limited resistivities of 10 compounds by a factor of 1.6 on average (7 too low). Studies of one compound can differ by 70%. It differed from 16 less certain values, most of which include defects' resistance, by a factor of 1.9 on average (15 too low).", "conventional_cell_by_method": {"r²SCAN": {"a_A": 6.6887, "c_A": 3.7837}, "PBEsol": {"a_A": 6.659, "c_A": 3.7672}, "RPBE": {"a_A": 6.7621, "c_A": 3.8359}}, "primitive_cell_in_r²SCAN": {"vectors_A": [[6.6887, 0.0, 0.0], [-3.3443, 5.7926, 0.0], [0.0, 0.0, 3.7837]], "fractional_sites": [["Hf", 0.4169, 0.0, 0.0], ["Hf", 0.0, 0.4169, 0.0], ["Hf", 0.5831, 0.5831, 0.0], ["Os", 0.7536, 0.0, 0.5], ["Os", 0.0, 0.7536, 0.5], ["Os", 0.2464, 0.2464, 0.5], ["Ge", 0.0, 0.0, 0.0], ["Ge", 0.3333, 0.6667, 0.5], ["Ge", 0.6667, 0.3333, 0.5]]}, "doubts": ["Some of these results are doubtful; see the notes after them."], "no_result_at_295_K": {"r²SCAN": "Its harmonic phonons have imaginary modes, of up to 10i meV, beside which the resistivity has no converged value. With any such modes left out, the bulk's mean came to 47 µΩ cm at 295 K, which may be far off.", "PBEsol": "Its harmonic phonons have imaginary modes, of up to 9.5i meV, beside which the resistivity has no converged value. With any such modes left out, the bulk's mean came to 43 µΩ cm at 295 K, which may be far off.", "RPBE": "Its harmonic phonons have imaginary modes, of up to 8.8i meV, beside which the resistivity has no converged value. With any such modes left out, the bulk's mean came to 46.8 µΩ cm at 295 K, which may be far off.", "r²SCAN with spin–orbit coupling": "It passed its time limit."}, "no_result_at_373_K": {"r²SCAN": "Its harmonic phonons have imaginary modes, of up to 10i meV, beside which the resistivity has no converged value. With any such modes left out, the bulk's mean came to 57.8 µΩ cm at 373 K, which may be far off.", "PBEsol": "Its harmonic phonons have imaginary modes, of up to 9.3i meV, beside which the resistivity has no converged value. With any such modes left out, the bulk's mean came to 53.1 µΩ cm at 373 K, which may be far off.", "RPBE": "Its harmonic phonons have imaginary modes, of up to 8.7i meV, beside which the resistivity has no converged value. With any such modes left out, the bulk's mean came to 59 µΩ cm at 373 K, which may be far off.", "r²SCAN with spin–orbit coupling": "It passed its time limit."}, "no_result_at_673_K": {"r²SCAN": "Its harmonic phonons have imaginary modes, of up to 9.6i meV, beside which the resistivity has no converged value. With any such modes left out, the bulk's mean came to 95.3 µΩ cm at 673 K, which may be far off.", "PBEsol": "Its harmonic phonons have imaginary modes, of up to 8.8i meV, beside which the resistivity has no converged value. With any such modes left out, the bulk's mean came to 86.7 µΩ cm at 673 K, which may be far off.", "RPBE": "Its harmonic phonons have imaginary modes, of up to 8.3i meV, beside which the resistivity has no converged value. With any such modes left out, the bulk's mean came to 96.5 µΩ cm at 673 K, which may be far off.", "r²SCAN with spin–orbit coupling": "It passed its time limit."}, "notes_on_the_results": {"doubts": ["In r²SCAN, PBEsol and RPBE the program warned that its phonons hadn't converged with their meshes.", "Its lattice has imaginary harmonic phonons at 295 K in r²SCAN, PBEsol and RPBE, of up to 10i meV. Whether the real crystal keeps this structure wasn't calculated."]}, "run_times": ["r²SCAN relaxation of the crystal, with a search for lower electronic states, in the DFT code (9 atoms): 259 s on 32 vCPUs (Intel Xeon).", "PBEsol relaxation of the crystal, with a search for lower electronic states, in the DFT code (9 atoms): 87 s on 32 vCPUs (Intel Xeon).", "RPBE relaxation of the crystal, with a search for lower electronic states, in the DFT code (9 atoms): 69 s on 32 vCPUs (AMD EPYC).", "r²SCAN phonons and phonon-limited resistivity, in the DFT code (9 atoms): 11,919 s on 32 vCPUs (AMD EPYC 9755).", "PBEsol phonons and phonon-limited resistivity, in the DFT code, 2 runs (9 atoms): 4,908 to 5,216 s each on 32 vCPUs (AMD EPYC, Intel Xeon).", "RPBE phonons and phonon-limited resistivity, in the DFT code, 2 runs (9 atoms): 3,194 to 4,280 s each on 32 vCPUs (AMD EPYC, Intel Xeon).", "phonons and phonon-limited resistivity in the DFT code, with no result as it passed its time limit, 4 runs: 43,204 s each on 32 vCPUs (AMD EPYC, Intel Xeon).", "phonons and phonon-limited resistivity in the DFT code, with no result as it ran out of memory, 2 runs: 1,472 to 1,860 s each on one H100.", "r²SCAN phonons and phonon-limited resistivity, in the DFT code, in which at least one calculation stopped for want of memory: 13,880 s on 32 vCPUs (Intel Xeon).", "r²SCAN phonons and phonon-limited resistivity, in the DFT code, 2 runs (9 atoms): 494 to 1,367 s each on one H100."]}